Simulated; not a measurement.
{"formula": "Li2ScNpTe4", "space_group": "P2/m", "property": "effective masses", "method": {"name": "r²SCAN+rVV10 without spin–orbit coupling or phonons, as the bare bands' conductivity masses, averaged over each edge's carriers at 300 K", "program": "The DFT code and BoltzTraP2 26.3.1", "known_error": "We have no test on magnets or on f bands, whose masses depend strongly on the functional."}, "notes": ["A carrier's mass is the harmonic mean over directions.", "The distance to the next band is the least at one k-point, among the states within 0.1 eV of the edge.", "A density-of-states mass is that of one band with both spins which would hold as many carriers.", "The moments are held in their order, which a real crystal may have lost at 300 K. Another order, even of nearly the same energy, can halve or double a heavy mass.", "In reality an actinide's 5f bands are much changed by spin–orbit coupling and by correlation, which are left out, so the figures for any edge that is made of them are only a rough guide.", "Coordinates of k are in the reciprocal axes of the conventional cell.", "The remaining notes are on the crystal's structure and ground state.", "A partly filled 5f shell has several states in r²SCAN, and a calculation can end in one that is up to 0.1 eV per atom above the lowest, with another gap and another ranking of the magnetic orders.", "The ground state's moments on neptunium are the spins alone, without the orbital moments that spin–orbit coupling brings. The real moments on neptunium, and their order, may be quite different, or they may vanish.", "With spin–orbit coupling a gap in r²SCAN+rVV10 is usually too narrow, so it needn't be nearer the real one than the gap without.", "r²SCAN+rVV10 can choose the wrong magnetic order, or give one to a crystal that really has none."], "caution": "Some of these results are doubtful; see the notes after them.", "structure": {"cell": {"a": 7.443, "b": 4.288, "c": 7.402, "beta": 109.43}, "sites": [["Li", "1a", 0, 0, 0], ["Li", "1e", 0.5, 0.5, 0], ["Sc", "1f", 0, 0.5, 0.5], ["Np", "1g", 0.5, 0, 0.5], ["Te", "2m", 0.234, 0, 0.7476], ["Te", "2n", 0.2319, 0.5, 0.2433]], "relaxed_in": "r²SCAN+rVV10", "starting_structure": "a calculated one from the Alexandria database"}, "values": {"electron_mass_mₑ": 0.44, "electron_masses_by_direction_mₑ": {"along b": 0.29, "at 3° from the normal to the bc plane": 0.49, "at 3° from c": 0.79}, "electron_density_of_states_mass_mₑ": 0.53, "effective_density_of_conduction_states_at_300_K_per_cm3": 9.7e+18, "conduction_bottom_at": "Γ", "distance_to_the_next_conduction_band_of_its_spin_eV": 0.03, "distance_to_the_conduction_bottom_of_the_other_spin_eV": 0.2, "hole_mass_mₑ": 0.48, "hole_masses_by_direction_mₑ": {"along b": 0.18, "at 7° from the normal to the bc plane": 1.4, "at 7° from c": 6.4}, "hole_density_of_states_mass_mₑ": 0.65, "effective_density_of_valence_states_at_300_K_per_cm3": 1.3e+19, "valence_top_at": "zone-boundary point k = (0, 0, 0.5)", "distance_to_the_next_valence_band_of_its_spin_eV": 0.03, "distance_to_the_valence_top_of_the_other_spin_eV": 0.87}, "ground_state": {"method": "r²SCAN+rVV10", "program": "dft", "energy_above_hull_meV_per_atom": 33, "magnetic_order": "ferromagnetic"}, "notes_on_the_results": {"notes": ["Spin–orbit coupling, which is left out, takes much of r²SCAN+rVV10's gap, so the real masses may be far from these, and even several times lighter.", "HSE06 puts the valence top at Γ, so the holes' masses may differ from these.", "The gap of these bands, 0.24 eV, is well under HSE06's, 0.88, so a light band's mass is probably too light.", "The remaining notes are on the crystal's structure and ground state.", "In r²SCAN+rVV10, a gap as narrow as this crystal's is often half the real one, or less."]}, "run_times": {"this_property": ["r²SCAN+rVV10 single point with band energies, 6 runs (8 atoms, 168 k-points, spin-polarised): from 52 s (bands at 19 k-points) to 92 s (bands at 259 k-points) on 16 vCPUs (Intel Xeon), summing to 6.9 min.", "BoltzTraP2, band interpolation and Boltzmann transport (8 atoms, 6 bands, 600 irreducible k-points): 23 s on 4 vCPUs (AMD EPYC).", "Together these used 1.9 vCPU-hours."]}}